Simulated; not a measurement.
{"formula": "BiF5", "space_group": "C2/c", "property": "electric field gradients and quadrupole couplings", "method": {"name": "r²SCAN+rVV10", "program": "dft", "known_error": "In our tests on 74 crystals, 83 quadrupole couplings of various elements lay typically 10% from the measured ones, and within 25% four times in five, though small ones can be far off."}, "notes": ["The gradients are for atoms at rest. Vzz is the tensor's principal value of largest size. A coupling is the size of eQVzz/h, for the isotope's tabulated quadrupole moment Q (Stone, IAEA, INDC(NDS)-0833, 2021, and for Bi arXiv:2503.19488). A site's number counts its element's sites in the structure's order. The gradients are calculated with harder PAW data than usual, which can change the gradients at elements other than Bi by about a tenth.", "Spin–orbit coupling is left out, which can move the gradients at and beside Bi. In our tests it moved some heavy elements' by next to nothing, and Bi's in Bi₂Se₃ by over half.", "The remaining notes are on the crystal's structure and ground state.", "The gap of a halide in r²SCAN+rVV10 is typically 25 to 35% too narrow, by our tests."], "caution": "The crystal's structure or ground state is in some doubt; see the notes after the results.", "structure": {"cell": {"a": 9.681, "b": 4.891, "c": 7.96, "beta": 115.15}, "sites": [["Bi", "4a", 0, 0, 0], ["F", "4e", 0, 0.1624, 0.25], ["F", "8f", 0.0953, 0.3296, 0.9542], ["F", "8f", 0.2026, 0.1582, 0.6457]], "relaxed_in": "r²SCAN+rVV10", "starting_structure": "a calculated one from the Alexandria database"}, "values": {"sites": {"Bi": {"Vzz_1e21_V_per_m2": 65.8, "asymmetry": 0.02, "Vzz_axis": "towards a neighbouring F", "isotope": "209Bi", "quadrupole_coupling_size_MHz": 672, "highest_NQR_line_MHz": 112}, "F1": {"Vzz_1e21_V_per_m2": 15.8, "asymmetry": 0.31}, "F2": {"Vzz_1e21_V_per_m2": 21.8, "asymmetry": 0.09}, "F3": {"Vzz_1e21_V_per_m2": 22.2, "asymmetry": 0.08}}}, "ground_state": {"method": "r²SCAN+rVV10", "program": "dft", "energy_above_hull_meV_per_atom": 7, "magnetic_order": "none"}, "notes_on_the_results": {"notes": ["Among the atoms of Bi, Vzz lies along 2 different directions.", "By Löwdin's projections, Bi's p orbital along the axis of Vzz holds 0.45 electrons, and the two across it 0.45 each on average. These counts move charge from anions to cations, so they compare only between sites with like neighbours, and to about 0.03 electron. In our tests an imbalance of under 0.2 electron followed the gradient poorly.", "The remaining notes are on the crystal's structure and ground state.", "The crystal's relaxation moved far from the starting structure.", "The crystal lies 7 meV per atom above another structure of this formula, a measured one (COD 1537392) in space group I4/m."]}, "run_times": {"this_property": ["r²SCAN+rVV10 single point with electric field gradients (12 atoms, 240 k-points, 800 eV cutoff): 15 s on 16 vCPUs (AMD EPYC).", "r²SCAN+rVV10 single point (12 atoms, 240 k-points): 8 s on 16 vCPUs (AMD EPYC).", "Together these used 6.1 vCPU-minutes."]}}